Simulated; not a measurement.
{"formula": "ZrCuAl2", "space_group": "R-3m", "property": "optical response and colour of a metal", "method": {"name": "r²SCAN", "program": "dft", "known_error": "In our tests on 21 metals, its reflectance near 633 nm missed the measured one by 4 percentage points in the median, but by 19 to 28 in copper, TiN and AuAl₂, and in an earlier test by 38 in VN."}, "notes": ["The spectrum is that of independent particles, without local fields or spin–orbit coupling. The free electrons' damping isn't calculated, but taken as 0.1 eV. The transitions between bands are smeared by 0.1 eV, and their lifetimes, which would smooth peaks and dips, are left out.", "A reflectance is a flat surface's at normal incidence, and the colour is that of its mirror reflection in daylight. They and ε are means over polarisations. The film is free-standing and has that mean ε, and the sunlight is AM1.5G. The sphere is far smaller than the wavelength, and a value for a range is a mean over photon energy.", "r²SCAN puts the filled d bands of Cu too high, so any transitions from them begin too low, in a true metal by some tenths of an eV.", "The lowest plasmon is taken as the first energy at which ε₁ rises through zero with an ε₂ under 2, or under 5 if that zero is sharp. The strongest peak of energy loss can lie far higher. Over 8 eV ε₁ often grazes zero, so the plasmon can be many eV wide, and another zero could have counted. Its energy hasn't been tested against measurement."], "structure": {"cell": {"a": 5.28, "c": 23.873}, "sites": [["Zr", "3a", 0, 0, 0], ["Zr", "6c", 0, 0, 0.1412], ["Cu", "3b", 0, 0, 0.5], ["Cu", "6c", 0, 0, 0.3342], ["Al", "18h", 0.1651, 0.8349, 0.2498]], "relaxed_in": "r²SCAN", "starting_structure": "a calculated one from the Alexandria database"}, "values": {"unscreened_plasma_energy_of_free_electrons_eV": 3.21, "least_unscreened_plasma_energy_over_polarisations_eV": 2.79, "polarisation_of_plasmon_and_onset": "across c", "lowest_plasmon_eV": 16.28, "interband_onset_eV": null, "reflectance_percent": {"450 nm": 54, "550 nm": 54, "633 nm": 55, "650 nm": 56}, "permittivity_at_633_nm": {"ε1": 2.3, "ε2": 24}, "interband_ε2": {"0.5 eV": 42, "0.75 eV": 35, "1 eV": 33, "1.25 eV": 32, "1.5 eV": 29, "2 eV": 23, "3 eV": 17, "5 eV": 12}, "colour_CIELAB": {"L*": 78, "a*": 0, "b*": 0, "C*": 0}, "sunlight_absorbed_by_an_opaque_piece_percent": 44, "daylight_through_a_10_nm_film_percent": 20, "width_of_hyperbolic_range_eV": 0.0, "absorption_of_a_small_sphere_in_water_um2_per_um3": {"400 to 700 nm": 12, "700 to 1350 nm": 4.2}, "mean_interband_ε2_from_800_to_2500_nm": 34}, "ground_state": {"method": "r²SCAN", "program": "dft", "energy_above_hull_meV_per_atom": 0, "magnetic_order": "none"}, "notes_on_the_results": {"notes": ["The free electrons' plasma energy is 3.21 eV (3.4 across c and 2.8 along c). The plasmon is given for light polarised across c, where the crystal conducts best. That polarisation's ε₁ first rises through zero at 0.65 eV, but with an ε₂ of 36 that is too damped to count as a plasmon. The lowest zero that is sharp, or has little loss, is the plasmon at 16.28 eV.", "For light polarised across c, the ε₂ of the transitions between bands is already over 1 at 0.3 eV, the lowest energy that is looked at, so no onset is given. A clear window, in which it stays under 1 just above the plasmon, is looked for only where the plasmon lies under 5 eV.", "At 633 nm, depending on the polarisation, it reflects 53% across c and 59% along c, a contrast of 6 points.", "The absorption of a small sphere of it in water has no strong, clear peak between 0.5 and 5 eV, but rises to 43 μm² per μm³ by 5 eV. The sphere's plasmon needs ε₁ near −3.5 and a small ε₂.", "From 0.38 eV to 0.64 eV, ε₁ is negative for one polarisation and positive for another, and that is the widest of several such stretches. But to count as hyperbolic it has to be larger in size than ε₂ in both, and no such range is 0.05 eV wide. Within that stretch it comes nearest at 0.47 eV, where ε is −16 + 54i across c and 14 + 48i along c."]}, "run_times": {"this_property": ["r²SCAN single point with independent-particle optics (12 atoms, 320 k-points, 129 bands, k·p interpolation between the k-points): 67 s on 4 vCPUs (AMD EPYC)."]}}